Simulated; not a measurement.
{"formula": "YAuSb2", "space_group": "P4/nmm", "property": "Bader charges", "method": {"name": "r²SCAN, with Bader's analysis of the density", "program": "our DFT code", "known_error": "In our tests on over 100 crystals, our DFT code's and VASP's mean charges of an element differed by 0.01 e in the median, and by about 0.3 e at most, in perchlorates, where our DFT code's match a calculation with all the electrons."}, "notes": ["Sites are numbered by element in the order of the structure's list, and are given only where an element's atoms differ by 0.05 e or more.", "A Bader charge is not an oxidation state: in a salt it's usually smaller, and in an alloy it also counts how the atoms share the space.", "Our own script averages the atoms' charges, and gives any maximum of the density on a bond between two like atoms of a non-metal or metalloid to those atoms.", "Electrons between the atoms, as in an electride, count as an atom's unless the density has a maximum there.", "The values leave out spin–orbit coupling."], "values": {"mean_charges_e": {"Y": 1.7, "Au": -0.59, "Sb": -0.55}, "charges_of_unlike_sites_e": {"Sb1": -0.61, "Sb2": -0.5}, "mean_basin_volumes_Å3": {"Y": 16.3, "Au": 22.4, "Sb": 29.1}}, "structure": {"origin_choice": 2, "cell": {"a": 4.354, "c": 10.23}, "sites": [["Y", "2c", 0.25, 0.25, 0.2563], ["Au", "2a", 0.75, 0.25, 0], ["Sb", "2b", 0.75, 0.25, 0.5], ["Sb", "2c", 0.25, 0.25, 0.8176]], "relaxed_in": "r²SCAN", "starting_structure": "a calculated one from the Alexandria database"}, "ground_state": {"method": "r²SCAN", "program": "our DFT code", "energy_above_hull_meV_per_atom": 65, "magnetic_order": "none"}, "run_times": {"this_property": ["Our DFT code, r²SCAN single point with Bader charges (8 atoms, 432 k-points): 18 s on 4 vCPUs (Intel Xeon)."]}}